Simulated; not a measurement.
{"material": "amorphous Sb₄₉Te₅₁", "family": "selector and phase-change alloys", "design": {"base": "Sb", "second": "Te", "second_percent": 51, "third": null, "third_percent": 0, "fourth": null, "fourth_percent": 0}, "nominal_atomic_percent": {"Sb": 49.0, "Te": 51.0}, "method": "One cell of this glass, which learned potentials quenched from the melt and DFT then relaxed. One cell's values scatter about the glass's. The melts were cooled under a load, which was chosen to bring six trial glasses near their measured densities. So fast a quench leaves more disorder than a real glass has, and the composition may really crystallise or unmix. The cells were relaxed in r²SCAN+rVV10 at one k-point, without spin, first by VASP and then more tightly by our DFT code, which moved this cell's atoms by up to 1.32 Å. The density, the neighbours, the spectrum and HSE06's levels are our DFT code's, of the cells as it left them. The moduli, the formation energy and any dielectric constant are VASP's, of the cells as VASP had left them. A cell counts as relaxed if no force is over 0.15 eV/Å. A learned potential proposes how the ions follow a strain or a field, and directions in which it slides are pinned. That can leave one cell's modulus a fifth too high. The moduli are Voigt's averages, an upper bound. Neighbours are counted within 0.4 Å of the sum of their covalent radii but not across four-membered rings, and their means are over the atoms. The mean bond length averages each kind of bond's median. The formation energy is from the elements' crystals and molecules, whose runs had their own cutoff and k-meshes, with no correction. The electrons' responses are plain r²SCAN's. The spectrum is our DFT code's, of independent electrons on a 2×2×2 mesh, with the empty bands raised by HSE06's shift. Tauc's line is fitted where α is 100,000 to 400,000 per cm. The index is at 1550 nm, from that spectrum alone. The index leaves out the defects' absorption, below the Tauc gap or under 0.25 eV in r²SCAN. A nearly gapless cell's index can be a fifth from the others'. In plain r²SCAN this cell's gap is 0.61 eV at Γ, but 0.32 eV on the spectrum's mesh, so a gap at Γ overstates its band gap.", "check_against_measurements": {"summary": "Against measurements on chalcogenide films and glasses, this method's mean error, and its root-mean-square error in a change, were: density 3% low and 4% (32 cases, and 1 with no value); Young's modulus 14% low and 20% (32 cases); index 7% high and 11% (18 cases); dielectric constant κ 4% high and 24% (8 cases, and 2 with no value); Tauc gap 22% low and 29% (27 cases). Over amorphous materials of all sorts, they were 1% high and 2% for 50 bond lengths, and 1% high and 13% for 53 coordination numbers. Between like materials the Tauc gap did no better than predicting no change. There were too few cases to judge dielectric constant κ. No formation energy or thermal conductivity was compared. The check didn't have our DFT code's relaxation, spectra and levels, so the errors with those are untested.", "properties": {"density": {"bar": "met", "least_change_taken_as_resolved": "10%"}, "Young's modulus": {"bar": "missed, with an error in a change of 20%, against a bar of 13% and 44% for predicting no change", "least_change_taken_as_resolved": "22%"}, "refractive index": {"bar": "missed, with an error in a change of 11%, against a bar of 3.5% and 22% for predicting no change", "least_change_taken_as_resolved": "13%"}, "mean bond length": {"bar": "missed, with an error in a change of 2.7% among films, against a bar of 2% and 22% for predicting no change", "least_change_taken_as_resolved": "4%"}, "mean coordination number": {"bar": "missed, with an error in a change of 13% (15% among films), against a bar of 10% and 69% for predicting no change", "least_change_taken_as_resolved": "17%"}}, "failed": {"Tauc gap, between like materials": "an error in a change of 29%, against a bar of 9% and 24% for predicting no change"}}, "atoms_in_the_cell": {"Sb": 48, "Te": 50}, "density_g_per_cm3": 5.84, "youngs_modulus_gpa": null, "mean_coordination": 2.694, "mean_bond_length_angstrom": 2.892, "formation_energy_ev_per_atom": 0.024, "refractive_index": 4.949, "tauc_gap_ev": 0.627, "bulk_modulus_gpa": null, "shear_modulus_gpa": null, "hse06_gap_between_levels_at_gamma_ev": 0.831, "failures": ["It gave no response to a field. As VASP had left it, its gap in r²SCAN is under 0.25 eV, which is too narrow for a finite field."], "structure_from_the_learned_potential": {"cubic_cell_side_angstrom": 14.843, "positions_angstrom": {"Sb": [[8.217, 4.4, 11.199], [9.825, 7.635, 9.073], [7.866, 11.668, 8.851], [3.914, 1.529, 6.254], [0.252, 1.763, 3.033], [5.346, 6.0, 6.542], [3.11, 6.074, 11.701], [12.577, 13.571, 6.236], [9.414, 5.948, 3.456], [12.108, 9.758, 7.71], [6.249, 14.354, 0.135], [14.418, 13.467, 14.714], [4.626, 13.509, 2.667], [1.134, 11.636, 8.815], [5.135, 7.577, 0.067], [1.237, 2.368, 10.473], [11.845, 13.28, 12.775], [7.32, 2.197, 4.033], [14.706, 4.391, 1.593], [11.73, 5.338, 6.851], [6.845, 11.111, 0.617], [11.83, 3.264, 11.932], [8.793, 8.25, 6.409], [2.768, 5.821, 7.835], [0.509, 14.097, 4.855], [5.775, 12.039, 10.888], [13.144, 1.383, 8.083], [0.924, 9.184, 10.438], [8.695, 9.717, 2.406], [0.787, 4.208, 12.717], [2.636, 2.026, 14.231], [11.1, 8.893, 13.81], [4.742, 14.285, 9.359], [13.328, 8.471, 2.265], [14.766, 10.634, 14.231], [13.899, 12.579, 2.645], [2.693, 7.317, 3.179], [10.804, 2.058, 4.192], [0.725, 10.254, 6.109], [7.682, 13.939, 12.19], [5.367, 10.457, 4.704], [12.245, 10.845, 5.031], [3.009, 0.104, 11.875], [8.233, 1.072, 8.567], [1.862, 14.801, 1.257], [9.047, 3.185, 0.319], [4.08, 4.936, 4.117], [2.357, 10.47, 12.689]], "Te": [[3.056, 8.588, 5.733], [5.463, 2.171, 14.612], [13.959, 2.466, 14.173], [10.304, 3.421, 9.468], [6.089, 3.282, 6.881], [14.435, 4.113, 8.731], [3.951, 13.097, 13.859], [7.133, 12.678, 3.744], [9.415, 12.087, 13.661], [6.419, 9.435, 7.502], [14.464, 8.114, 7.615], [9.206, 4.391, 6.021], [5.449, 5.391, 13.068], [13.139, 3.292, 5.351], [2.623, 4.415, 1.211], [6.971, 4.552, 2.52], [10.102, 5.598, 12.917], [9.503, 10.975, 5.945], [9.692, 13.947, 10.041], [6.456, 14.194, 6.981], [9.462, 10.007, 10.51], [13.384, 0.87, 10.921], [9.965, 14.667, 6.021], [0.943, 13.118, 11.566], [0.153, 6.385, 3.899], [12.938, 10.718, 11.893], [9.088, 7.484, 0.76], [0.776, 10.197, 2.345], [8.707, 0.754, 1.878], [3.895, 11.495, 8.356], [13.422, 7.31, 14.439], [11.682, 7.455, 4.948], [11.182, 4.24, 1.965], [13.868, 5.74, 10.974], [3.57, 8.197, 9.806], [0.94, 0.49, 7.727], [4.285, 10.532, 1.796], [7.269, 6.533, 9.64], [3.728, 3.857, 9.68], [12.569, 0.614, 2.359], [10.189, 1.338, 13.299], [12.726, 12.326, 8.797], [11.667, 10.727, 1.092], [4.568, 1.545, 3.438], [2.414, 7.841, 14.076], [2.028, 3.695, 5.688], [6.502, 9.341, 13.242], [6.367, 1.528, 10.758], [6.64, 8.141, 3.666], [3.012, 12.857, 5.171]]}}, "structure_relaxed_by_dft": {"cubic_cell_side_angstrom": 15.148, "positions_angstrom": {"Sb": [[8.518, 4.734, 11.513], [10.25, 8.046, 9.198], [8.148, 12.356, 8.75], [3.977, 1.69, 6.517], [0.241, 1.139, 3.719], [5.26, 6.074, 6.774], [3.23, 6.161, 12.074], [12.635, 13.994, 6.255], [9.508, 5.954, 3.51], [12.47, 10.06, 7.603], [6.22, 14.666, 0.22], [14.147, 13.174, 13.537], [4.906, 13.747, 2.78], [1.276, 11.667, 8.741], [5.358, 7.787, 15.107], [0.976, 2.468, 10.814], [11.494, 12.018, 11.622], [7.379, 2.278, 4.003], [14.686, 5.066, 2.101], [11.939, 5.525, 6.777], [7.138, 11.382, 0.571], [12.187, 3.132, 12.175], [9.045, 8.567, 6.535], [2.719, 5.872, 8.138], [0.513, 14.096, 5.623], [6.117, 12.45, 10.853], [13.502, 1.55, 8.373], [1.291, 9.256, 10.42], [8.948, 9.909, 2.394], [0.955, 4.203, 13.185], [2.157, 1.679, 14.983], [11.331, 8.479, 14.366], [4.846, 14.781, 9.665], [13.702, 9.22, 2.46], [14.809, 10.387, 13.863], [14.662, 13.186, 1.242], [2.828, 7.308, 3.236], [10.988, 2.09, 4.359], [0.97, 10.232, 6.211], [7.841, 14.293, 12.414], [5.628, 10.709, 4.787], [12.505, 11.312, 4.999], [3.093, 0.158, 12.675], [8.327, 1.455, 8.927], [1.841, 14.734, 1.808], [9.193, 3.26, 0.226], [4.073, 4.993, 4.364], [2.328, 10.625, 12.759]], "Te": [[3.304, 8.713, 5.93], [4.978, 2.051, 15.117], [14.025, 3.019, 14.634], [10.434, 3.524, 9.712], [6.17, 3.426, 7.093], [14.444, 4.135, 9.325], [4.222, 13.144, 14.022], [7.366, 12.955, 3.967], [9.633, 12.484, 13.838], [6.789, 9.922, 7.634], [14.664, 8.268, 7.664], [9.361, 4.617, 6.137], [5.789, 5.614, 13.351], [13.327, 3.356, 5.473], [2.197, 4.925, 1.379], [6.993, 4.628, 2.586], [10.479, 5.536, 13.35], [9.798, 11.216, 5.757], [9.814, 14.57, 10.34], [6.493, 14.664, 7.35], [9.352, 10.337, 10.629], [13.463, 0.7, 11.139], [10.061, 0.047, 6.342], [1.113, 13.494, 11.676], [0.203, 7.008, 4.183], [13.114, 9.629, 11.647], [9.119, 7.598, 0.785], [0.901, 10.79, 1.872], [8.738, 0.864, 1.917], [3.98, 12.18, 8.178], [13.899, 7.338, 0.253], [11.923, 7.455, 4.732], [11.25, 4.233, 1.974], [15.081, 6.38, 11.731], [3.876, 8.079, 9.983], [0.962, 0.43, 8.002], [4.62, 10.815, 1.876], [7.762, 6.933, 9.934], [3.547, 3.861, 9.969], [12.76, 0.171, 3.067], [10.605, 1.382, 13.789], [13.075, 12.595, 8.789], [11.906, 10.838, 0.816], [4.614, 1.481, 3.699], [2.605, 8.103, 14.285], [2.017, 3.757, 5.931], [6.618, 9.7, 13.527], [6.502, 1.71, 11.095], [6.975, 8.4, 3.812], [3.257, 13.077, 5.429]]}}, "structure_as_vasp_had_left_it": {"cubic_cell_side_angstrom": 15.086, "positions_angstrom": {"Sb": [[8.347, 4.612, 11.427], [10.023, 7.914, 9.278], [8.121, 12.041, 8.846], [3.952, 1.56, 6.402], [0.394, 1.349, 3.481], [5.314, 5.987, 6.742], [3.214, 6.144, 12.109], [12.637, 13.875, 6.243], [9.353, 5.95, 3.424], [12.3, 9.988, 7.682], [6.225, 14.663, 0.091], [14.302, 13.415, 13.948], [4.759, 13.761, 2.708], [1.228, 11.642, 8.768], [5.429, 7.841, 15.064], [1.002, 2.437, 10.581], [12.032, 12.705, 12.155], [7.353, 2.285, 3.806], [14.66, 4.883, 1.802], [11.818, 5.483, 6.707], [7.193, 11.408, 0.609], [12.109, 3.261, 11.942], [8.966, 8.48, 6.549], [2.74, 5.877, 8.086], [0.565, 14.094, 5.218], [5.993, 12.255, 10.851], [13.427, 1.618, 8.2], [1.12, 9.252, 10.497], [8.965, 9.872, 2.43], [1.01, 4.057, 13.132], [2.151, 1.605, 14.795], [11.353, 8.576, 14.311], [4.748, 14.531, 9.542], [13.765, 8.934, 2.627], [14.846, 10.569, 14.139], [14.663, 12.818, 2.509], [2.771, 7.296, 3.25], [10.972, 2.067, 4.233], [0.812, 10.146, 6.244], [7.797, 14.164, 12.361], [5.572, 10.677, 4.757], [12.418, 11.163, 5.022], [3.036, 0.097, 12.475], [8.241, 1.288, 8.834], [1.793, 14.556, 1.728], [9.208, 3.378, 0.063], [4.06, 4.951, 4.34], [2.318, 10.648, 12.742]], "Te": [[3.174, 8.661, 5.941], [4.975, 2.091, 14.869], [13.989, 2.884, 14.537], [10.35, 3.507, 9.607], [6.107, 3.309, 7.073], [14.361, 4.203, 9.232], [4.16, 13.091, 13.965], [7.273, 12.913, 3.911], [9.795, 12.655, 13.958], [6.669, 9.746, 7.631], [14.495, 8.172, 7.702], [9.265, 4.513, 6.048], [5.785, 5.608, 13.348], [13.277, 3.374, 5.386], [2.283, 4.936, 1.182], [6.879, 4.636, 2.386], [10.331, 5.601, 13.173], [9.668, 11.149, 5.706], [9.758, 14.386, 10.253], [6.428, 14.529, 7.248], [9.6, 10.317, 10.643], [13.38, 0.775, 11.008], [10.078, 15.055, 6.19], [0.925, 13.407, 11.669], [0.167, 6.736, 4.135], [13.083, 10.037, 11.837], [9.097, 7.591, 0.756], [1.091, 10.48, 2.069], [8.723, 0.872, 1.765], [3.987, 11.877, 8.289], [13.92, 7.345, 0.187], [11.742, 7.453, 4.666], [11.204, 4.297, 1.927], [14.982, 6.322, 11.89], [3.744, 8.1, 10.03], [0.933, 0.465, 8.006], [4.639, 10.784, 1.812], [7.499, 6.79, 9.862], [3.555, 3.89, 9.994], [12.834, 0.528, 2.651], [10.576, 1.476, 13.568], [13.012, 12.553, 8.757], [11.911, 10.744, 0.969], [4.561, 1.537, 3.558], [2.641, 8.159, 14.29], [2.004, 3.724, 5.935], [6.716, 9.725, 13.452], [6.445, 1.553, 11.039], [6.932, 8.351, 3.791], [3.239, 13.071, 5.243]]}}, "notes_on_the_results": {"why_null": "Values of youngs_modulus_gpa, bulk_modulus_gpa and shear_modulus_gpa that aren't known to be sound are left out."}, "run_times": ["melt and quench on a learned NEP in LAMMPS, and an anneal on PET-MAD-S 1.6, 6 runs (98 to 102 atoms): 730 to 1,007 s each on 4 vCPUs (Intel Xeon).", "r²SCAN+rVV10 relaxation in our DFT code, 6 runs (98 to 102 atoms): 75 to 240 s each on 8 vCPUs (AMD EPYC, Intel Xeon).", "r²SCAN optical spectrum and HSE06 levels in our DFT code, 6 runs (98 to 102 atoms): 126 to 268 s each on 16 vCPUs (AMD EPYC, Intel Xeon)."]}